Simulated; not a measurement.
{"formula": "Ba2YScS5", "space_group": "Cmc2_1", "property": "phonon spectrum", "method": {"name": "harmonic phonons by finite displacements in r²SCAN+rVV10", "program": "The DFT code for the forces and phonopy 4.13 for the interpolation, with our own scripts for the force constants and sums", "known_error": "In our tests of r²SCAN on insulators without moments, the highest optical frequency at Γ, without any longitudinal shift, was typically 1.3% from the measured one (91 crystals) and the entropy at 298 K 1.2% (62), with nine in ten within about 6 and 4%, but one soft polar mode was 30% too low."}, "notes": ["The force constants are from frozen waves at 6 distinct wavevectors, on a superlattice that is at least 8 Å across.", "The LO–TO splitting is from Born charges and ε∞ found by perturbation theory with r²SCAN.", "The optical frequencies at Γ are without the shift of the longitudinal modes.", "On a superlattice under 10 Å across the displacements may be off by 5% or more, since it has few of the long waves on which they rest.", "The sums over the modes are given whether or not the crystal survives to each temperature, and leave out anharmonicity and thermal expansion.", "An instability between the calculated wavevectors could be missed, as could a weak one to a uniform strain.", "The Debye temperature is that of a Debye spectrum with the same mean frequency, and can lie far from the usual one, which rests on the sound waves.", "The dispersion's lines are in the reciprocal axes of the conventional cell, and run from Γ up to the wave that doubles the primitive cell. A point with * is interpolated, which is least sure for the lowest branches, and can make a real mode imaginary. At ζ = 0 the longitudinal modes have their shift for that direction. On a superlattice under 10 Å across, a low mode with * can be off by half or more, as one was in our test of HfVGe.", "Wavevectors q are in the reciprocal axes of the conventional cell. After ≡ comes the shortest equivalent one.", "The remaining notes are on the crystal's structure and ground state.", "The gap in r²SCAN+rVV10 is typically 20 to 30% too narrow, by our tests."], "structure": {"cell": {"a": 4.187, "b": 17.012, "c": 13.14}, "sites": [["Ba", "4a", 0, 0.1066, 0], ["Ba", "4a", 0, 0.1425, 0.3844], ["Y", "4a", 0, 0.2121, 0.673], ["Sc", "4a", 0, 0.4736, 0.2348], ["S", "4a", 0, 0.0517, 0.64], ["S", "4a", 0, 0.2832, 0.0375], ["S", "4a", 0, 0.3234, 0.3059], ["S", "4a", 0, 0.3726, 0.6905], ["S", "4a", 0, 0.4899, 0.9119]], "relaxed_in": "r²SCAN+rVV10", "starting_structure": "a calculated one from the Alexandria database"}, "values": {"has_imaginary_modes": false, "highest_frequency_cm-1": 409, "optical_frequencies_at_gamma_cm-1": [51, 59, 66, 68, 69, 69, 74, 79, 85, 88, 94, 102, 107, 113, 123, 124, 125, 130, 134, 157, 159, 171, 174, 178, 183, 184, 184, 192, 195, 196, 198, 205, 205, 212, 213, 219, 227, 234, 235, 250, 250, 266, 269, 272, 286, 291, 292, 358, 358, 375, 408], "highest_longitudinal_frequency_at_gamma_cm-1": 409, "frequencies_at_zone_boundary_cm-1": {"q = (0, 0, 1/2)": [32, 32, 34, 34, 49, 49, 69, 69, 73, 73, 84, 84, 87, 87, 112, 112, 121, 121, 123, 123, 136, 136, 158, 158, 173, 173, 182, 182, 184, 184, 194, 194, 197, 197, 205, 205, 212, 212, 229, 229, 240, 240, 251, 251, 269, 269, 285, 285, 292, 292, 358, 358, 405, 405], "q = (1, 0, 0) ≡ (0, 1, 0)": [44, 44, 49, 54, 56, 61, 69, 71, 73, 73, 84, 85, 90, 93, 102, 119, 120, 120, 123, 125, 136, 138, 151, 155, 159, 160, 176, 185, 185, 187, 193, 194, 197, 208, 211, 212, 213, 219, 227, 228, 233, 246, 248, 267, 274, 283, 292, 293, 304, 305, 358, 358, 377, 406], "q = (1, 0, 1/2) ≡ (0, 1, 1/2)": [49, 49, 49, 49, 58, 58, 66, 66, 73, 73, 85, 85, 94, 94, 112, 112, 120, 120, 123, 123, 136, 136, 153, 153, 159, 159, 181, 181, 186, 186, 196, 196, 201, 201, 212, 212, 217, 217, 228, 228, 240, 240, 255, 255, 277, 277, 293, 293, 301, 301, 358, 358, 395, 395], "q = (1/2, 1/2, 0)": [61, 66, 74, 75, 79, 79, 81, 90, 90, 92, 98, 107, 110, 113, 117, 118, 123, 128, 137, 144, 146, 156, 169, 172, 176, 178, 184, 187, 193, 199, 199, 203, 209, 210, 214, 215, 219, 224, 229, 229, 233, 241, 244, 244, 253, 254, 281, 282, 328, 336, 337, 339, 362, 367], "q = (1/2, 1/2, 1/2)": [64, 64, 74, 74, 81, 81, 88, 88, 90, 90, 98, 98, 113, 113, 118, 118, 123, 123, 140, 140, 151, 151, 171, 171, 176, 176, 185, 185, 196, 196, 203, 203, 208, 208, 214, 214, 220, 220, 229, 229, 237, 237, 246, 246, 254, 254, 281, 281, 332, 332, 338, 338, 365, 365]}, "dispersion_cm-1": {"(ζ, 0, 0)": {"ζ = 0": [0, 0, 0, 51, 59, 66, 68, 69, 69, 75, 79, 85, 88, 94, 102, 107, 113, 124, 125, 128, 130, 134, 159, 160, 171, 174, 178, 184, 184, 185, 192, 195, 196, 205, 205, 208, 212, 219, 227, 234, 235, 250, 250, 266, 268, 269, 272, 286, 291, 292, 358, 375, 394, 408], "ζ = 1/2*": [61, 66, 75, 75, 79, 80, 81, 89, 90, 92, 99, 107, 111, 113, 116, 117, 123, 127, 133, 141, 148, 158, 170, 175, 176, 178, 182, 186, 195, 198, 200, 200, 209, 210, 213, 216, 219, 223, 227, 229, 238, 239, 243, 244, 253, 255, 280, 283, 328, 336, 338, 339, 362, 367], "ζ = 1": [44, 44, 49, 54, 56, 61, 69, 71, 73, 73, 84, 85, 90, 93, 102, 119, 120, 120, 123, 125, 136, 138, 151, 155, 159, 160, 176, 185, 185, 187, 193, 194, 197, 208, 211, 212, 213, 219, 227, 228, 233, 246, 248, 267, 274, 283, 292, 293, 304, 305, 358, 358, 377, 406]}, "(0, ζ, 0)": {"ζ = 0": [0, 0, 0, 51, 59, 66, 68, 69, 69, 74, 79, 85, 88, 94, 102, 107, 113, 123, 124, 125, 130, 140, 157, 159, 171, 178, 179, 183, 184, 184, 195, 196, 198, 199, 205, 212, 213, 219, 227, 234, 234, 250, 250, 266, 269, 270, 285, 290, 292, 320, 358, 358, 375, 409], "ζ = 1/2*": [26, 27, 51, 53, 57, 61, 66, 69, 71, 71, 80, 86, 88, 98, 100, 113, 118, 121, 122, 124, 130, 136, 158, 160, 168, 171, 178, 182, 184, 185, 194, 196, 197, 202, 207, 211, 213, 220, 226, 233, 239, 241, 250, 268, 269, 278, 288, 293, 296, 315, 358, 358, 376, 408], "ζ = 1": [44, 44, 49, 54, 56, 61, 69, 71, 73, 73, 84, 85, 90, 93, 102, 119, 120, 120, 123, 125, 136, 138, 151, 155, 159, 160, 176, 185, 185, 187, 193, 194, 197, 208, 211, 212, 213, 219, 227, 228, 233, 246, 248, 267, 274, 283, 292, 293, 304, 305, 358, 358, 377, 406]}, "(0, 0, ζ)": {"ζ = 0": [0, 0, 0, 51, 60, 67, 68, 69, 69, 74, 79, 85, 88, 94, 102, 113, 119, 123, 124, 125, 134, 136, 157, 159, 174, 175, 180, 183, 184, 184, 192, 196, 196, 198, 205, 205, 212, 213, 227, 234, 235, 246, 250, 250, 266, 272, 283, 286, 291, 293, 358, 358, 403, 408], "ζ = 1/4*": [17, 18, 25, 45, 50, 66, 67, 70, 74, 75, 77, 81, 87, 94, 106, 116, 117, 123, 124, 124, 135, 136, 158, 159, 173, 173, 181, 183, 183, 184, 192, 195, 197, 198, 205, 205, 212, 213, 228, 232, 237, 244, 251, 251, 267, 271, 283, 286, 292, 293, 358, 358, 403, 407], "ζ = 1/2": [32, 32, 34, 34, 49, 49, 69, 69, 73, 73, 84, 84, 87, 87, 112, 112, 121, 121, 123, 123, 136, 136, 158, 158, 173, 173, 182, 182, 184, 184, 194, 194, 197, 197, 205, 205, 212, 212, 229, 229, 240, 240, 251, 251, 269, 269, 285, 285, 292, 292, 358, 358, 405, 405]}}, "density_of_states": {"bin_width_cm-1": 25, "percent_of_modes": [0, 2, 10, 11, 9, 7, 7, 12, 12, 9, 6, 6, 1, 1, 4, 2, 0]}, "mean_frequency_cm-1": 182, "mean_frequency_by_element_cm-1": {"Ba": 92, "Y": 144, "Sc": 222, "S": 217}, "debye_temperature_of_the_mean_frequency_K": 349, "widest_gap_cm-1": 0, "zero_point_energy_meV_per_atom": 33.8, "vibrational_free_energy_meV_per_atom": {"50 K": 33, "100 K": 30, "200 K": 11, "298 K": -17, "600 K": -148, "1000 K": -381}, "vibrational_entropy_J_per_K_mol_atoms": {"50 K": 3.4, "100 K": 10.9, "200 K": 23.6, "298 K": 32.5, "600 K": 49.3, "1000 K": 61.8}, "isochoric_heat_capacity_J_per_K_mol_atoms": {"50 K": 6.8, "100 K": 14.9, "200 K": 21.3, "298 K": 23.1, "600 K": 24.5, "1000 K": 24.8}, "isochoric_specific_heat_at_298_K_J_per_g_K": 0.366, "mean_on_site_force_constant_N_per_m": {"Ba": 82, "Y": 128, "Sc": 165, "S": 98}, "rms_displacement_along_one_axis_at_298_K_Å": {"Ba": 0.098, "Y": 0.087, "Sc": 0.098, "S": 0.097}, "rms_displacement_along_one_axis_at_0_K_Å": {"Ba": 0.039, "Y": 0.04, "Sc": 0.048, "S": 0.053}, "rms_displacement_by_axis_at_298_K_Å": {"Ba": {"a": 0.094, "b": 0.092, "c": 0.108}, "Y": {"a": 0.085, "b": 0.082, "c": 0.092}, "Sc": {"a": 0.085, "b": 0.102, "c": 0.105}, "S": {"a": 0.096, "b": 0.09, "c": 0.103}}}, "ground_state": {"method": "r²SCAN+rVV10", "program": "dft", "energy_above_hull_meV_per_atom": 56, "magnetic_order": "none"}, "notes_on_the_results": {"notes": ["The zone's boundary is listed only where a wave doubles the cell. The softest mode there has 53% of its kinetic energy on Ba, 25% on S and 15% on Y, and moves the atoms mostly along a.", "The spectrum has no gap wider than 6 cm⁻¹."]}, "run_times": {"this_property": ["r²SCAN+rVV10 single point, 145 runs: from 9 s (18 atoms, 64 k-points) to 95 s (36 atoms, 32 k-points) on 16 vCPUs, summing to 71 min.", "r²SCAN DFPT permittivity and Born charges with their ground state (18 atoms, 40 k-points, further k-points of its own for the field's response): 17 s on 16 vCPUs (AMD EPYC).", "phonopy, phonon spectrum and thermal properties from given force constants (18 atoms): 3 s on 4 vCPUs (AMD EPYC).", "phonopy, phonon density of states from given force constants (18 atoms): 2 s on 4 vCPUs (AMD EPYC).", "phonopy, phonon dispersion from given force constants (18 atoms): 1 s on 4 vCPUs (AMD EPYC).", "Together these used 19 vCPU-hours."]}}